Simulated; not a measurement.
{"formula": "LuNbO4", "space_group": "P2/c", "property": "point defect", "of": {"defect": "Zr on Lu's site"}, "method": {"name": "r²SCAN supercell at one k-point, searched from several starting structures in PBEsol, corrected for its size, and set against HSE06's band edges", "program": "VASP 6.6.1, with our DFT code for the band edges and the permittivity, and pydefect 0.10.1 for the correction"}, "notes": ["Charges from +1 to −1 were calculated, in a supercell of 96 atoms whose images lie 10.7 Å apart. There, at one mean-value k-point, away from Γ, VASP relaxed ten defect structures with PBEsol, and then, with r²SCAN, the best at each charge that the defect held. A relaxation stops, often at its first step in the second functional, once it is predicted to gain under 4 meV more in the first or 8 meV in the second, and that gain is counted. One that runs out of steps may have up to 50 meV left. The size correction (after Kumagai and Oba) uses a static permittivity of 15 to 23 by axis.", "Only the nearest neighbours are listed, so longer bonds may be left out. In such a compound of Nb, HSE06's gap may be too wide as well as too narrow, and the levels' depths err with it. The edges' error also passes into the formation energies of charged states, and of those with a shallow or localised carrier.", "The remaining notes are on the crystal's structure and ground state.", "In a wide-gap oxide of Ti, V, Nb, Ta, Mo or W, the gap in r²SCAN is typically 0 to 15% below the measured edge of absorption, by our tests."], "caution": "Some of these results are doubtful; see the notes after them.", "structure": {"cell": {"a": 5.051, "b": 5.358, "c": 5.246, "beta": 95.29}, "sites": [["Lu", "2e", 0, 0.2409, 0.25], ["Nb", "2f", 0.5, 0.7088, 0.25], ["O", "4g", 0.2503, 0.0744, 0.5891], ["O", "4g", 0.2605, 0.4403, 0.9799]], "relaxed_in": "r²SCAN", "starting_structure": "a calculated one from the Materials Project"}, "values": {"host_band_gap_eV": 4.97, "stable_charges": [1, 0], "further_charges_may_be_stable": true, "transition_levels": [{"charges": "+1/0", "above_valence_band_eV": 4.07, "below_conduction_band_eV": 0.9, "kind": "electron localised at the defect"}], "formation_energy_with_fermi_level_at_valence_band_top_eV": {"+1": -3.73, "0": 0.35}, "formation_energy_with_fermi_level_in_mid_gap_eV": -1.24, "growth_for_these_energies": {"favours_the_defect": "most", "chemical_potentials_from_elements_at_0_K_eV": {"Zr": -3.61, "Lu": -4.53}, "in_equilibrium_with": ["solid NbO₂ from the Materials Project", "solid ZrO₂ from the Materials Project"]}, "unpaired_electrons": {"+1": 0, "0": 1}, "capture_of_a_carrier": {"charge_before": 0, "captures": "hole", "zero_phonon_line_eV": 4.07, "relaxation_energy_eV": 0.78, "mean_phonon_energy_meV": 79, "huang_rhys_factor": 9.9, "classical_barrier_to_nonradiative_capture_eV": 3.45, "emission_peak_if_radiative_eV": 3.29, "emission_width_at_300_K_eV": 0.61}}, "ground_state": {"method": "r²SCAN", "program": "our DFT code", "energy_above_hull_meV_per_atom": 0, "magnetic_order": "none"}, "notes_on_the_results": {"notes": ["Aligned by the mean electrostatic potential, HSE06's valence-band top lies 0.74 eV below r²SCAN's, and its conduction-band bottom 0.44 eV above r²SCAN's, whose gap is 3.80 eV with the supercell's settings. Unless it is said below, a deep level stays put while those edges move, so its depth changes by that edge's shift.", "At the level (+1/0) the electron is localised on a single Nb (one with 6 O neighbours). Its energy is taken from the orbital that it fills, in the distorted cell with that orbital empty, since r²SCAN would spread it out, and moves with the conduction-band bottom from r²SCAN to HSE06. It isn't known whether the defect can turn negative, since no starting structure put a second electron into the first one's distortion.", "At a charge of +1, it has 8 O at 2.16 to 2.31 Å, where Lu had 8 O at 2.27 to 2.41 Å. At a charge of 0 the defect has the localised electron. 77% of its orbital is on one Nb. The Nb's 6 bonds to O, of 1.87 to 2.34 Å, lengthen by between 0.04 and 0.07 Å.", "At a charge of 0 the defect can capture a hole from the valence-band top, which frees 4.07 eV. The atoms then move, by 1.5 amu^½ Å in mass-weighted distance, and give 0.78 eV to phonons, so the emission peaks at 3.29 eV. Of that relaxation, 0.25 eV is the correction for the cell's size, mostly for the ions' polarisation beyond it. The motion and its forces are only those within the cell. By the forces that set off that motion, the phonons' mean energy is 79 meV, and so the Huang–Rhys factor is 9.9. That makes the band 0.59 eV wide at half its height in the cold, and 0.61 eV at 300 K. The two states' parabolas cross 3.4 eV up, which is the classical barrier to capture without light. Any error in HSE06's gap passes into these energies. Stiff modes rule the phonons' mean energy, so the Huang–Rhys factor is a lower bound. This isn't the light of a transition within Zr's own d or f shells, which wasn't calculated. The hole is taken from its band's edge, though by this method it first traps itself in this crystal, by 0.40 eV, which would lower the zero-phonon line by as much. In our tests in GaN, this method's emission peaks were 0.15 to 0.9 eV too low.", "Where Zr has a partly filled d or f shell, its levels are less sure, since r²SCAN misplaces such a shell. At a charge of −1 the extra electrons spread widely from each of the search's usual starting structures that settled in PBEsol, whose conduction band lies too low. So four distorted starting structures were relaxed again at a k-point where that band lies 0.09 eV higher. None gave a settled structure with those electrons localised in the gap. A DX centre isn't ruled out.", "These further numbers aren't settled. A state at a charge of −1 isn't counted, since this method can't put a further, loosely held electron on the same footing as the trapped first one. If it is counted, then by r²SCAN's own states, at +1, 0 and −1, without the trapped one, (0/−1) lies 0.03 eV below the conduction-band bottom. A carrier in a wide orbital is counted from its band edge there, and moves with it from r²SCAN to HSE06. The energy of so spread an electron depends on the cell. At its one k-point, the perfect crystal's lowest empty level lies 0.00 eV above the conduction-band bottom.", "By this method an electron also traps itself in the perfect crystal, by 0.54 eV, so no more than the rest of its depth binds it to the defect.", "O₂ is taken as no richer than at 1000 K and 1 bar, and all else is at 0 K. With the Fermi level less than 3.73 eV above the valence-band top its energy is below zero, so it would form until it had pushed the Fermi level back.", "Another form of this crystal is 5 meV per atom lower, so this one may be unstable to a distortion that this supercell can't hold."], "on_the_method": {"known_error": "Twenty donors' levels were 0.15 eV from measured ones on average, but the seven deeper than 0.1 eV were 0.4 off and the worst 1.4; formation energies were 0.5 eV off for Schottky and Frenkel pairs, nearly all in halides, and a like calculation of neutral oxygen vacancies was 0.8 eV off."}}, "run_times": {"this_property": ["Our DFT code, r²SCAN single point (12 atoms, 72 k-points): 8 s on 4 vCPUs (Intel Xeon).", "Our DFT code, HSE06 single point with band energies (12 atoms, 40 k-points, bands at 3 k-points): 52 s on 16 vCPUs (AMD EPYC).", "Our DFT code, r²SCAN single point with band energies (12 atoms, 160 k-points, bands at 4 k-points): 13 s on 4 vCPUs (Intel Xeon).", "Our DFT code, r²SCAN DFPT Γ-point phonons, permittivity and Born charges with their ground state (12 atoms, 72 k-points, further k-points of its own for the field's response): 25 s on 16 vCPUs (AMD EPYC).", "pydefect, finite-size charge corrections, 18 runs: 2 to 4 s each on 4 vCPUs, summing to 43 s.", "Its runs, timed or not, include those on the perfect crystal, and any on an element, but not those behind its hull of competing phases."]}}